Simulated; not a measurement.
{"formula": "TlNiRhCl6", "space_group": "P312", "property": "orbital make-up of the electronic states", "method": {"name": "r²SCAN+U+rVV10 (U = 2.4 eV on Ni), with Löwdin's projections of the states", "program": "our DFT code", "known_error": "In our tests on eleven compounds of Cr to Ni, VASP's U, which acts on other orbitals than our DFT code's, gave the d states 1 to 9 points more of the valence edge, in one made the lowest empty state another band's, and moved the d states' centre up by up to 0.4 eV and the anion's p down by up to 0.6 in the five where those were compared, while another choice of orbitals often changes a share by 10 to 60% of itself."}, "notes": ["Our DFT code projects the states on free atoms' orbitals, made orthogonal by Löwdin's method, and our own script averages over energy, so counts and shares are approximate.", "A shell's centre is the mean energy of the middle 80% of its filled states, over all its element's atoms, and its marks are the means around their 10% and 90% points. Its count includes its share of the bonds, so a formally empty shell has one too.", "Energies are from the valence-band top, and states are counted down to −12 eV, or −17 for Tl 6s, Tl 6p and Cl 3p. A shell may have gaps between its marks, so its centre is a mean and needn't be a level. Weight in a distant band can pull a mark far out, and the centre too.", "The U lowers the filled states of the shell that it acts on and raises the empty ones, so these figures depend on its size.", "The shares of the highest filled and the lowest empty state are means over any states that are degenerate with them. Those within 0.3 eV can differ, since a flatter band nearby can outweigh that state.", "The rest of the states lies in shells that aren't named, such as most elements' outer s, or in no orbital, as between the atoms. Most metals' empty p shells aren't projected on, so their neighbours' counts and shares take in part of that weight.", "These states are calculated without spin–orbit coupling, which would split Tl 6p.", "The remaining notes are on the crystal's structure and ground state.", "In our tests on five chlorides and bromides, the gap in r²SCAN with a U was up to 1.5 eV too narrow.", "r²SCAN+U+rVV10 can choose the wrong magnetic order, or give one to a crystal that really has none."], "caution": "The crystal's structure or ground state is in some doubt; see the notes after the results.", "structure": {"cell": {"a": 6.12, "c": 7.11}, "sites": [["Tl", "1a", 0, 0, 0], ["Ni", "1d", "1/3", "2/3", 0.5], ["Rh", "1f", "2/3", "1/3", 0.5], ["Cl", "6l", 0.3647, 0.0073, 0.6882]], "relaxed_in": "r²SCAN+U+rVV10 (U = 2.4 eV on Ni)", "starting_structure": "a calculated one from the Alexandria database"}, "values": {"filled_shells": {"Tl 6s": {"electrons_per_atom": 2.0, "centre_eV": -3.35, "lower_mark_eV": -5.5, "upper_mark_eV": -0.8}, "Tl 6p": {"electrons_per_atom": 0.7, "centre_eV": null, "lower_mark_eV": null, "upper_mark_eV": -1.0}, "Ni 3d": {"electrons_per_atom": 8.3, "centre_eV": -3.6, "lower_mark_eV": -5.6, "upper_mark_eV": -1.8}, "Rh 4d": {"electrons_per_atom": 7.6, "centre_eV": -2.09, "lower_mark_eV": -4.8, "upper_mark_eV": -0.2}, "Cl 3p": {"electrons_per_atom": 5.4, "centre_eV": -2.79, "lower_mark_eV": -4.9, "upper_mark_eV": -0.9}}, "shares_within_0.3_eV_of_the_valence_band_top_percent": {"Rh 4d": 52, "Cl 3p": 42, "Tl 6s": 3, "Ni 3d": 1, "Tl 6p": 1, "the rest": 1}, "shares_within_0.3_eV_of_the_conduction_band_bottom_percent": {"Rh 4d": 49, "Cl 3p": 38, "Tl 6p": 6, "Ni 3d": 1, "the rest": 6}, "shares_of_the_highest_filled_state_percent": {"Rh 4d": 48, "Cl 3p": 43, "Tl 6s": 7, "Ni 3d": 2, "the rest": 1}, "shares_of_the_lowest_empty_state_percent": {"Rh 4d": 50, "Cl 3p": 33, "Tl 6p": 10, "the rest": 7}}, "ground_state": {"method": "r²SCAN+U+rVV10", "program": "our DFT code", "energy_above_hull_meV_per_atom": 44, "magnetic_order": "antiferromagnetic", "kind_of_order_is_decided_in_this_method": false}, "notes_on_the_results": {"notes": ["Part of Tl 6p lies far down, among the s bands, which pull its lower mark down to −15.2 eV, and can pull its centre too, which comes out at −5.85 eV, so neither is given as a value.", "The remaining notes are on the crystal's structure and ground state.", "The magnetic order is undecided, since the lowest states are too close to rank with confidence."]}, "run_times": {"this_property": ["Our DFT code, r²SCAN+U+rVV10 single point with density of states (18 atoms, 5×5×5 k-mesh, 11×11×11 k-mesh for the density of states, spin-polarised): 5.5 min on 16 vCPUs (Intel Xeon)."]}}